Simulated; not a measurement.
{"series": "Ions by the loss of EtCp from Mn(EtCp)X, in the gas", "what_changes": "the ligand X", "about": "These values are gathered from the members' own records, and the series may have further members that aren't given here. A pair of members is compared in the methods that have both. The methods disagree on it if two put it in opposite orders, each by more than any stated margin, and it's otherwise too close to tell if one is within that margin. Signs are counted likewise. A percentage is null where the mean size is within the margin. Agreement between methods doesn't show that they're right.", "quantities": [{"quantity": "the threshold at 0 K of dissociative attachment, with the electron on what is lost, in eV", "methods_and_checks": ["A threshold is the least energy that an electron has to bring for the parts at rest, with no barrier or resonance calculated, and a negative one means that the step gives out energy. Single points in PySCF, in a triple-zeta basis with diffuse functions (quadruple zeta for CCSD(T)), on ωB97X-D3(BJ) structures, with a shared spin–orbit shift and, unless the value is vertical, zero-point energy. A member may never have been made. Each ion has the lowest form that any start reached. Other isomers weren't searched for, and may lie lower. Thresholds of attachment aren't checked against measurements."], "members": [{"member": "e⁻ + Mn(EtCp)2 → Mn(EtCp) + EtCp⁻ (X = EtCp, ethylcyclopentadienyl)", "note": "The methods disagree on the spin of Mn(EtCp)2: the sextet is lower in PBE0-D3(BJ) and B2GP-PLYP-D3(BJ), by up to 0.19 eV. The relaxed Mn(EtCp)2 is taken as the doublet in every method.", "ωB97M-V": 1.47, "PBE0-D3(BJ)": 0.94, "r²SCAN-D4": 1.39, "B2GP-PLYP-D3(BJ)": 1.16}, {"member": "e⁻ + Mn(EtCp)(OH) → Mn(OH) + EtCp⁻ (X = OH, hydroxo)", "ωB97M-V": 1.61, "PBE0-D3(BJ)": 1.49, "r²SCAN-D4": 1.43, "B2GP-PLYP-D3(BJ)": 1.51}], "agreement": {"margin": 0.05, "all methods": {"on_each_member's_sign": {"agree": 2, "disagree": 0}, "on_each_pair's_order": {"agree": 0, "disagree": 0, "too_close_to_tell": 1}}, "PBE0-D3(BJ) against ωB97M-V": {"on_each_member's_sign": {"agree": 2, "disagree": 0}, "on_each_pair's_order": {"agree": 1, "disagree": 0}, "mean_difference": -0.325, "mean_absolute_difference_as_percent_of_the_mean_size": 21.1, "mean_absolute_difference_in_changes_between_members_as_percent_of_their_mean_size": 292.9}, "r²SCAN-D4 against ωB97M-V": {"on_each_member's_sign": {"agree": 2, "disagree": 0}, "on_each_pair's_order": {"agree": 0, "disagree": 0, "too_close_to_tell": 1}, "mean_difference": -0.13, "mean_absolute_difference_as_percent_of_the_mean_size": 8.4, "mean_absolute_difference_in_changes_between_members_as_percent_of_their_mean_size": 71.4}, "B2GP-PLYP-D3(BJ) against ωB97M-V": {"on_each_member's_sign": {"agree": 2, "disagree": 0}, "on_each_pair's_order": {"agree": 1, "disagree": 0}, "mean_difference": -0.205, "mean_absolute_difference_as_percent_of_the_mean_size": 13.3, "mean_absolute_difference_in_changes_between_members_as_percent_of_their_mean_size": 150.0}}}, {"quantity": "the threshold at 0 K of dissociative ionisation, in eV", "methods_and_checks": ["A threshold is the least energy that an electron has to bring for the parts at rest, with no barrier or resonance calculated, and a negative one means that the step gives out energy. Single points in PySCF, in a triple-zeta basis with diffuse functions (quadruple zeta for CCSD(T)), on ωB97X-D3(BJ) structures, with a shared spin–orbit shift and, unless the value is vertical, zero-point energy. A member may never have been made. Each ion has the lowest form that any start reached. Other isomers weren't searched for, and may lie lower. The check that follows covers only the members that are marked as within it. On 16 measured thresholds of dissociative ionisation (of halomethanes, three hydrides and three carbonyls), ωB97M-V is off by a mean of 0.25 eV (2.1%), which passes the limit of 3% that was set beforehand, as do its trends."], "members": [{"member": "e⁻ + Mn(EtCp)2 → Mn(EtCp)⁺ + EtCp + 2 e⁻ (X = EtCp, ethylcyclopentadienyl)", "note": "The methods disagree on the spin of Mn(EtCp)2: the sextet is lower in PBE0-D3(BJ) and B2GP-PLYP-D3(BJ), by up to 0.19 eV. The relaxed Mn(EtCp)2 is taken as the doublet in every method.", "ωB97M-V": 9.55, "PBE0-D3(BJ)": 9.08, "r²SCAN-D4": 9.61, "B2GP-PLYP-D3(BJ)": 9.46}, {"member": "e⁻ + Mn(EtCp)(OH) → Mn(OH)⁺ + EtCp + 2 e⁻ (X = OH, hydroxo)", "ωB97M-V": 10.64, "PBE0-D3(BJ)": 10.58, "r²SCAN-D4": 10.56, "B2GP-PLYP-D3(BJ)": 10.69}], "agreement": {"margin": 0.05, "all methods": {"on_each_member's_sign": {"agree": 2, "disagree": 0}, "on_each_pair's_order": {"agree": 1, "disagree": 0}}, "PBE0-D3(BJ) against ωB97M-V": {"on_each_member's_sign": {"agree": 2, "disagree": 0}, "on_each_pair's_order": {"agree": 1, "disagree": 0}, "mean_difference": -0.265, "mean_absolute_difference_as_percent_of_the_mean_size": 2.6, "mean_absolute_difference_in_changes_between_members_as_percent_of_their_mean_size": 37.6}, "r²SCAN-D4 against ωB97M-V": {"on_each_member's_sign": {"agree": 2, "disagree": 0}, "on_each_pair's_order": {"agree": 1, "disagree": 0}, "mean_difference": -0.01, "mean_absolute_difference_as_percent_of_the_mean_size": 0.7, "mean_absolute_difference_in_changes_between_members_as_percent_of_their_mean_size": 12.8}, "B2GP-PLYP-D3(BJ) against ωB97M-V": {"on_each_member's_sign": {"agree": 2, "disagree": 0}, "on_each_pair's_order": {"agree": 1, "disagree": 0}, "mean_difference": -0.02, "mean_absolute_difference_as_percent_of_the_mean_size": 0.7, "mean_absolute_difference_in_changes_between_members_as_percent_of_their_mean_size": 12.8}}}, {"quantity": "the threshold at 0 K of dissociative attachment, with the electron on what remains, in eV", "methods_and_checks": ["A threshold is the least energy that an electron has to bring for the parts at rest, with no barrier or resonance calculated, and a negative one means that the step gives out energy. Single points in PySCF, in a triple-zeta basis with diffuse functions (quadruple zeta for CCSD(T)), on ωB97X-D3(BJ) structures, with a shared spin–orbit shift and, unless the value is vertical, zero-point energy. A member may never have been made. Each ion has the lowest form that any start reached. Other isomers weren't searched for, and may lie lower. Thresholds of attachment aren't checked against measurements."], "members": [{"member": "e⁻ + Mn(EtCp)2 → Mn(EtCp)⁻ + EtCp (X = EtCp, ethylcyclopentadienyl)", "note": "The methods disagree on the spin of Mn(EtCp)2: the sextet is lower in PBE0-D3(BJ) and B2GP-PLYP-D3(BJ), by up to 0.19 eV. The relaxed Mn(EtCp)2 is taken as the doublet in every method.", "ωB97M-V": 2.35, "PBE0-D3(BJ)": 2.01, "r²SCAN-D4": 2.64, "B2GP-PLYP-D3(BJ)": 2.1}, {"member": "e⁻ + Mn(EtCp)(OH) → Mn(OH)⁻ + EtCp (X = OH, hydroxo)", "ωB97M-V": 2.17, "PBE0-D3(BJ)": 2.28, "r²SCAN-D4": 2.26, "B2GP-PLYP-D3(BJ)": 2.3}], "agreement": {"margin": 0.05, "all methods": {"on_each_member's_sign": {"agree": 2, "disagree": 0}, "on_each_pair's_order": {"agree": 0, "disagree": 1}}, "PBE0-D3(BJ) against ωB97M-V": {"on_each_member's_sign": {"agree": 2, "disagree": 0}, "on_each_pair's_order": {"agree": 0, "disagree": 1}, "mean_difference": -0.115, "mean_absolute_difference_as_percent_of_the_mean_size": 10.0, "mean_absolute_difference_in_changes_between_members_as_percent_of_their_mean_size": 250.0}, "r²SCAN-D4 against ωB97M-V": {"on_each_member's_sign": {"agree": 2, "disagree": 0}, "on_each_pair's_order": {"agree": 1, "disagree": 0}, "mean_difference": 0.19, "mean_absolute_difference_as_percent_of_the_mean_size": 8.4, "mean_absolute_difference_in_changes_between_members_as_percent_of_their_mean_size": 111.1}, "B2GP-PLYP-D3(BJ) against ωB97M-V": {"on_each_member's_sign": {"agree": 2, "disagree": 0}, "on_each_pair's_order": {"agree": 0, "disagree": 1}, "mean_difference": -0.06, "mean_absolute_difference_as_percent_of_the_mean_size": 8.4, "mean_absolute_difference_in_changes_between_members_as_percent_of_their_mean_size": 211.1}}}]}